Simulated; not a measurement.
{"material": "amorphous SiO₂/largely crystalline HfO₂ with an oxide layer of 50% Nb and 50% Zr, at 10.9×10¹⁴ cations/cm²", "family": "thinner and thicker dipole layers between amorphous silica and largely crystalline hafnia", "design": {"dopant": "Zr", "codopant": "Nb", "share": 50, "cations": 12}, "added_cations_1e14_per_cm2": {"Nb": 5.44, "Zr": 5.44}, "method": "Learned potentials made this structure. NEP89 quenched the two films, and PET-MAD relaxed them, and then, with every mass set to 25 u, melted the middle of the stack at 5000 K, held it at 3200 K for 4.5 ps, cooled it to 1400 K in 9 ps and then to 100 K, and relaxed it. r²SCAN at 500 eV (PAW, Γ point, dipole correction) then relaxed it for up to 12 steps, towards 0.12 eV/Å. Atoms tagged 0 stayed where the potentials put them, and those tagged 2 moved as one body. The undoped stacks' and crystalline oxides' values were calculated beforehand in the DFT code, with the same PAW files. A threshold shift is the vacuum step of a blank, which is the same stack with a layer of HfO₂, less this stack's. The blank's layer has as many cations as this one. What HSE06 adds to the blank is taken from a blank with eight. No cell was tested for whether bonds still join the silica to the hafnia.", "check_against_measurements": "At this dose the method failed its check. With La, Al and Y, mean shifts from the blank were 0.37 V off, where predicting no shift gives 0.29, though the three came out in the measured order. From the stack with no layer, which wasn't the check's zero, they were 0.20 V off. The measured values were interpolated or scaled from other doses, and the other elements and quantities are unchecked at this one. No measured shift was compared for Nb. No measured shift was compared for Zr.", "limits": "There is no silicon channel, gate metal or fixed charge, and the layer was put at the interface by hand. The potentials have no explicit long-range electrostatics. PET-MAD's energies favour large dipoles more than r²SCAN's do, so it probably exaggerates differences between layers. The slab's free faces can set its gap. The melt's height is fixed by an assumed volume for each oxide, which the added thickness mostly repeats.", "note": "This is one small glass. Its step scatters from glass to glass by 0.6 to 1.2 V, depending on the layer, so only the mean of many is a prediction. A state's shares are as the DFT code divides it among the atoms, and another division would give other shares.", "zero_of_the_shifts": "The blank only adds HfO₂ to HfO₂, which should shift nothing, yet its vacuum step lies 0.41 ± 0.05 V from that of the stack with no layer, for an unknown cause. So the zero of these shifts is unsure by about that much, and those from the blank were mostly more negative than the measured ones. This layer's mean shift is negative from the blank and positive from the stack with no layer, so the calculation doesn't show which way it moves a threshold.", "threshold_shift_of_all_cells_V": {"mean": -0.252, "standard_error": 0.07, "cells": 127, "mean_from_the_stack_with_no_layer": 0.148}, "r2SCAN": {"vacuum_step_hafnia_less_silica_eV": -1.819, "slab_gap_eV": 3.709, "highest_filled_state_shares": {"O": 0.95, "Si": 0.0, "Hf": 0.05, "Zr": 0.0, "Nb": 0.0}, "lowest_empty_state_shares": {"O": 0.34, "Si": 0.0, "Hf": 0.03, "Zr": 0.07, "Nb": 0.56}, "threshold_shift_V": 0.79, "largest_force_left_eV_per_angstrom": 0.16, "dopants": {"Nb": {"effective_coordination_number": 4.24, "oxygen_bond_angstrom": 1.896, "share_of_its_oxygens_on_Si": 0.08, "share_of_its_oxygens_on_Hf": 0.42}, "Zr": {"effective_coordination_number": 5.05, "oxygen_bond_angstrom": 2.065, "share_of_its_oxygens_on_Si": 0.28, "share_of_its_oxygens_on_Hf": 0.34}}, "Si_O_Si_bridges": 43, "oxygens_on_one_Si": 10, "O_O_bonds": 0}, "structure_from_the_learned_potentials": {"cell_angstrom": [10.5, 10.5, 31.0], "elements": "O Si O Si O O Si Si O Si O Si O O O O Si O O O O Si Si O O O Si O O O O O Si O O O O Si O O O O Si O O Si Si Si O O O Si O O Si O O O O O O Si Si O O O O O Si Si Si Si O Hf O O Hf O O O Hf Hf O O O Hf O Hf O Hf O O Hf O O O O Hf O O O O O Hf Hf O O Hf Hf O O Hf Hf O Hf O O Hf O O O O O O O O Hf O Hf O Hf O O O O O O Hf O O O Hf Hf Hf O O O O O O Zr Zr Nb O O O Zr O O Zr O O O O O O O O Zr O O Zr O Nb O O Nb Nb Nb O O O Nb", "tags": "001110000111110001010111100110010101011101101011111100110110000000000011112222222112121111212222121111112121222222222121111222211122121211112111111111111111111111111111111111111111111", "positions_angstrom": [[10.264, 2.8, 5.416], [2.263, 7.018, 6.96], [3.853, 7.545, 10.747], [6.624, 9.397, 12.488], [4.258, 10.19, 10.397], [3.798, 2.827, 8.205], [10.419, 5.594, 7.456], [8.931, 3.667, 5.925], [3.517, 6.931, 5.957], [3.321, 9.049, 11.127], [3.46, 5.032, 9.585], [3.643, 3.446, 9.683], [4.978, 3.38, 10.577], [3.22, 9.288, 12.725], [2.628, 7.058, 8.541], [5.298, 7.05, 7.781], [6.586, 6.3, 8.373], [6.574, 1.346, 10.161], [7.691, 7.498, 8.438], [8.878, 6.744, 10.784], [1.378, 5.684, 6.777], [9.478, 9.521, 13.981], [2.167, 2.715, 12.099], [8.985, 2.449, 9.797], [0.2, 0.562, 10.749], [4.754, 1.205, 6.264], [3.985, 2.627, 6.601], [6.671, 9.427, 10.847], [7.66, 6.256, 13.94], [5.816, 10.239, 8.234], [1.142, 0.468, 6.046], [9.001, 9.832, 15.452], [9.658, 3.0, 8.486], [0.582, 2.488, 12.374], [2.437, 2.69, 6.052], [7.322, 3.687, 11.349], [10.167, 6.987, 8.232], [5.988, 4.571, 11.034], [2.369, 6.612, 13.524], [8.22, 9.116, 12.973], [7.506, 3.908, 5.138], [1.755, 9.01, 10.675], [5.811, 10.424, 9.873], [3.308, 9.922, 7.356], [8.547, 1.469, 12.05], [5.055, 7.336, 6.194], [0.523, 9.73, 9.926], [9.071, 7.5, 9.352], [6.306, 5.65, 9.847], [2.447, 4.207, 12.659], [9.611, 8.951, 9.822], [1.609, 5.589, 12.536], [1.452, 8.335, 6.452], [1.031, 9.946, 8.453], [2.887, 6.466, 9.995], [2.455, 2.699, 10.492], [5.306, 8.948, 5.97], [1.642, 6.151, 10.998], [5.893, 8.062, 12.951], [5.923, 6.235, 5.328], [10.247, 4.506, 8.638], [1.723, 9.815, 7.031], [6.281, 4.722, 5.9], [6.855, 5.044, 7.389], [4.933, 3.802, 5.972], [8.547, 2.899, 7.308], [9.44, 5.187, 6.235], [0.447, 2.175, 7.901], [0.943, 2.064, 6.331], [4.836, 10.209, 6.929], [10.152, 1.204, 12.115], [7.764, 2.22, 10.833], [3.966, 6.934, 18.641], [7.585, 9.392, 20.344], [0.623, 6.422, 25.798], [0.618, 8.864, 25.86], [9.372, 2.476, 25.437], [2.368, 6.471, 23.839], [4.118, 6.421, 25.796], [2.37, 1.224, 23.855], [2.368, 7.717, 25.428], [2.485, 1.447, 21.778], [10.446, 8.193, 13.819], [9.369, 9.196, 24.046], [2.476, 5.534, 16.889], [5.871, 2.476, 25.437], [3.044, 2.215, 19.823], [5.894, 1.434, 21.762], [7.554, 6.233, 18.063], [2.341, 6.576, 21.66], [5.866, 6.475, 23.839], [2.425, 4.948, 20.376], [0.622, 5.058, 24.321], [2.369, 3.942, 24.04], [7.62, 8.864, 25.862], [0.62, 3.62, 25.856], [7.622, 0.103, 22.132], [9.369, 7.72, 25.43], [4.147, 2.642, 21.993], [4.038, 7.802, 21.813], [7.644, 2.614, 22.142], [0.634, 0.11, 22.228], [4.166, 0.042, 22.174], [9.333, 6.76, 21.731], [4.12, 10.31, 24.338], [7.647, 7.874, 21.886], [9.372, 6.472, 23.843], [0.452, 4.184, 20.255], [7.621, 10.312, 24.34], [5.871, 3.946, 24.042], [7.621, 1.178, 25.814], [2.37, 2.474, 25.438], [0.62, 10.31, 24.338], [9.373, 3.942, 24.038], [7.623, 5.058, 24.319], [0.623, 1.177, 25.814], [4.118, 8.862, 25.858], [9.414, 1.488, 21.73], [4.121, 1.176, 25.813], [3.036, 10.313, 15.098], [4.214, 5.325, 22.112], [5.844, 0.064, 20.265], [5.918, 5.357, 20.091], [5.871, 9.2, 24.05], [7.623, 3.621, 25.852], [5.87, 1.228, 23.855], [5.869, 7.718, 25.428], [3.15, 1.935, 17.14], [5.866, 6.724, 21.677], [1.581, 3.436, 15.695], [4.119, 5.058, 24.321], [2.369, 9.197, 24.047], [9.23, 2.902, 20.195], [9.371, 1.223, 23.857], [0.589, 7.863, 21.986], [7.618, 6.424, 25.792], [9.439, 0.04, 20.343], [0.591, 9.311, 20.577], [0.52, 5.328, 22.084], [7.581, 5.345, 22.192], [4.119, 3.619, 25.854], [7.582, 3.982, 20.673], [4.252, 3.969, 20.353], [5.583, 6.013, 17.829], [9.963, 8.058, 17.374], [4.48, 4.208, 18.18], [0.843, 0.014, 18.309], [9.683, 4.979, 17.039], [9.669, 1.788, 16.783], [5.856, 0.224, 13.079], [5.678, 6.399, 13.992], [9.433, 10.232, 17.342], [4.49, 9.145, 16.471], [0.049, 5.476, 12.947], [3.112, 1.624, 12.832], [5.446, 5.269, 12.389], [3.606, 3.83, 16.354], [5.454, 10.472, 15.728], [4.528, 2.532, 14.93], [4.232, 9.247, 20.394], [7.884, 9.84, 18.368], [0.802, 2.601, 21.568], [9.406, 7.974, 19.964], [2.121, 7.938, 19.959], [0.687, 6.033, 18.875], [6.003, 2.808, 20.206], [2.317, 8.288, 16.635], [2.368, 10.418, 20.401], [2.358, 8.407, 14.321], [5.93, 8.082, 20.098], [3.819, 9.962, 18.281], [9.127, 6.8, 12.772], [5.163, 5.35, 15.887], [0.154, 3.358, 16.853], [10.366, 0.226, 13.382], [0.952, 3.167, 18.513], [9.382, 6.566, 18.247], [4.322, 0.881, 14.149], [2.225, 6.963, 17.989], [9.157, 5.392, 20.137], [5.731, 7.96, 17.068], [4.226, 7.886, 14.955], [2.528, 0.919, 18.487]]}, "structure_after_r2SCAN": {"cell_angstrom": [10.5, 10.5, 31.0], "elements": "O Si O Si O O Si Si O Si O Si O O O O Si O O O O Si Si O O O Si O O O O O Si O O O O Si O O O O Si O O Si Si Si O O O Si O O Si O O O O O O Si Si O O O O O Si Si Si Si O Hf O O Hf O O O Hf Hf O O O Hf O Hf O Hf O O Hf O O O O Hf O O O O O Hf Hf O O Hf Hf O O Hf Hf O Hf O O Hf O O O O O O O O Hf O Hf O Hf O O O O O O Hf O O O Hf Hf Hf O O O O O O Zr Zr Nb O O O Zr O O Zr O O O O O O O O Zr O O Zr O Nb O O Nb Nb Nb O O O Nb", "tags": "001110000111110001010111100110010101011101101011111100110110000000000011112222222112121111212222121111112121222222222121111222211122121211112111111111111111111111111111111111111111111", "positions_angstrom": [[10.264, 2.8, 5.416], [2.263, 7.018, 6.96], [3.894, 7.532, 10.722], [6.767, 9.253, 12.318], [4.316, 10.178, 10.377], [3.798, 2.827, 8.205], [10.419, 5.594, 7.456], [8.931, 3.667, 5.925], [3.517, 6.931, 5.957], [3.389, 9.039, 11.099], [3.573, 5.033, 9.552], [3.704, 3.441, 9.675], [5.053, 3.34, 10.538], [3.398, 9.29, 12.708], [2.628, 7.058, 8.541], [5.298, 7.05, 7.781], [6.586, 6.3, 8.373], [6.653, 1.273, 10.205], [7.691, 7.498, 8.438], [8.908, 6.62, 10.712], [1.378, 5.684, 6.777], [9.582, 9.423, 13.775], [2.271, 2.634, 12.077], [9.018, 2.42, 9.796], [0.23, 0.569, 10.691], [4.754, 1.205, 6.264], [3.985, 2.627, 6.601], [6.731, 9.274, 10.684], [7.856, 6.109, 13.854], [5.816, 10.239, 8.234], [1.142, 0.468, 6.046], [8.995, 9.701, 15.209], [9.658, 3.0, 8.486], [0.679, 2.457, 12.354], [2.437, 2.69, 6.052], [7.38, 3.656, 11.342], [10.167, 6.987, 8.232], [6.05, 4.536, 11.009], [2.443, 6.555, 13.415], [8.381, 9.015, 12.722], [7.506, 3.908, 5.138], [1.805, 9.028, 10.715], [5.866, 10.385, 9.853], [3.308, 9.922, 7.356], [8.635, 1.472, 12.077], [5.055, 7.336, 6.194], [0.56, 9.706, 9.931], [9.075, 7.477, 9.344], [6.343, 5.636, 9.841], [2.602, 4.122, 12.637], [9.67, 8.885, 9.886], [1.72, 5.478, 12.475], [1.452, 8.335, 6.452], [1.031, 9.946, 8.453], [2.949, 6.44, 9.967], [2.516, 2.687, 10.467], [5.306, 8.948, 5.97], [1.707, 6.062, 10.947], [6.044, 7.982, 12.914], [5.923, 6.235, 5.328], [10.247, 4.506, 8.638], [1.723, 9.815, 7.031], [6.281, 4.722, 5.9], [6.855, 5.044, 7.389], [4.933, 3.802, 5.972], [8.547, 2.899, 7.308], [9.44, 5.187, 6.235], [0.447, 2.175, 7.901], [0.943, 2.064, 6.331], [4.836, 10.209, 6.929], [10.235, 1.194, 12.077], [7.824, 2.185, 10.853], [4.227, 6.975, 17.829], [7.732, 9.073, 19.916], [0.784, 6.108, 25.307], [0.778, 8.549, 25.369], [9.533, 2.162, 24.946], [2.529, 6.157, 23.349], [4.279, 6.106, 25.306], [2.53, 0.909, 23.365], [2.529, 7.403, 24.938], [2.627, 1.104, 21.283], [10.575, 8.114, 13.66], [9.53, 8.882, 23.556], [2.613, 5.234, 16.45], [6.032, 2.161, 24.946], [3.148, 1.865, 19.346], [6.04, 1.15, 21.281], [7.683, 5.553, 17.771], [2.508, 6.261, 21.194], [6.027, 6.161, 23.348], [2.578, 4.708, 19.838], [0.782, 4.744, 23.83], [2.53, 3.627, 23.549], [7.781, 8.55, 25.371], [0.781, 3.306, 25.365], [7.829, -0.202, 21.643], [9.53, 7.405, 24.939], [4.277, 2.31, 21.519], [4.212, 7.48, 21.356], [7.801, 2.308, 21.606], [0.766, -0.219, 21.712], [4.296, -0.275, 21.706], [9.488, 6.458, 21.26], [4.28, 9.996, 23.847], [7.785, 7.548, 21.458], [9.533, 6.157, 23.352], [0.604, 3.885, 19.797], [7.782, 9.997, 23.849], [6.032, 3.632, 23.552], [7.782, 0.864, 25.324], [2.531, 2.159, 24.947], [0.78, 9.996, 23.847], [9.534, 3.627, 23.547], [7.784, 4.744, 23.828], [0.784, 0.862, 25.323], [4.279, 8.548, 25.367], [9.568, 1.183, 21.212], [4.282, 0.862, 25.322], [3.318, 10.018, 15.118], [4.325, 4.997, 21.656], [5.98, -0.257, 19.853], [5.963, 5.063, 19.654], [6.032, 8.886, 23.559], [7.784, 3.306, 25.361], [6.031, 0.913, 23.365], [6.03, 7.404, 24.938], [3.206, 1.68, 16.752], [6.02, 6.406, 21.218], [1.723, 3.102, 15.227], [4.28, 4.743, 23.83], [2.53, 8.882, 23.556], [9.386, 2.604, 19.691], [9.531, 0.908, 23.366], [0.762, 7.551, 21.482], [7.779, 6.109, 25.302], [9.614, -0.229, 19.755], [0.74, 8.983, 20.072], [0.703, 5.024, 21.616], [7.725, 5.013, 21.688], [4.28, 3.305, 25.363], [7.726, 3.686, 20.136], [4.36, 3.639, 19.894], [5.727, 5.665, 17.428], [9.687, 7.793, 16.942], [4.551, 3.934, 17.794], [1.002, -0.331, 17.846], [9.872, 4.78, 16.444], [9.77, 1.558, 16.464], [5.995, 0.109, 12.83], [5.874, 6.306, 13.975], [9.455, 10.043, 17.082], [5.007, 8.754, 16.198], [0.17, 5.314, 12.897], [3.163, 1.463, 12.739], [5.516, 5.225, 12.363], [3.721, 3.527, 15.936], [5.822, 10.083, 15.36], [4.744, 2.164, 14.698], [4.392, 8.918, 19.943], [7.819, 9.626, 17.974], [0.951, 2.288, 21.084], [9.515, 7.709, 19.541], [2.357, 7.592, 19.484], [0.776, 5.836, 18.406], [6.128, 2.51, 19.722], [1.91, 7.93, 16.276], [2.528, 10.063, 19.914], [2.359, 8.305, 14.244], [6.103, 7.752, 19.617], [4.089, 9.648, 17.848], [9.271, 6.655, 12.674], [5.283, 4.959, 15.545], [0.28, 3.111, 16.356], [10.5, 0.152, 13.289], [1.082, 3.051, 18.009], [9.456, 6.208, 17.744], [4.433, 0.554, 13.907], [2.331, 6.662, 17.528], [9.345, 5.091, 19.698], [6.295, 7.399, 16.275], [4.241, 7.613, 14.862], [2.712, 0.518, 17.997]]}, "run_times": ["melt and quench of 2 cells with the learned potential PET-MAD, 64 runs (183 atoms): 2,606 to 5,944 s each on 4 vCPUs (AMD EPYC, Intel Xeon).", "r²SCAN relaxation, 127 runs (183 atoms): 111 to 763 s each on 16 vCPUs (AMD EPYC, Intel Xeon).", "HSE06 single point, 4 runs (183 atoms): 611 to 882 s each on 16 vCPUs (AMD EPYC, Intel Xeon)."]}